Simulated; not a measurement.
{"formula": "NaB6C6N12H30I", "space_group": "R-3", "property": "effective masses", "method": {"name": "r²SCAN+rVV10 without spin–orbit coupling or phonons, as the bare bands' conductivity masses, averaged over each edge's carriers at 300 K", "program": "The DFT code and BoltzTraP2 26.3.1"}, "notes": ["A carrier's mass is the harmonic mean over directions.", "The distance to the next band is the least at one k-point, among the states within 0.1 eV of the edge.", "A density-of-states mass gives the effective density of states at 300 K, and can lie under the conductivity mass where a band isn't parabolic.", "Spin–orbit coupling on its heavy atoms can change the masses markedly.", "Coordinates of k are in the reciprocal axes of the conventional cell.", "The remaining notes are on the crystal's structure and ground state.", "In a crystal of molecules, the gap in r²SCAN+rVV10 was typically 35 to 45% narrower than by G₀W₀ in our tests.", "With spin–orbit coupling a gap in r²SCAN+rVV10 is usually too narrow, so it needn't be nearer the real one than the gap without."], "caution": "Some of these results are doubtful; see the notes after them.", "values": {"electron_mass_mₑ": 1.5, "electron_masses_by_direction_mₑ": {"in the ab plane": 2.0, "along c": 0.97}, "electron_density_of_states_mass_mₑ": 1.6, "effective_density_of_conduction_states_at_300_K_per_cm3": 4.9e+19, "conduction_bottom_at": "zone-boundary point k = (0, 0, 1.5)", "distance_to_the_next_conduction_band_eV": 0.34, "hole_mass_mₑ": 31, "hole_masses_by_direction_mₑ": {"in the ab plane": 36, "along c": 24}, "hole_density_of_states_mass_mₑ": 13, "effective_density_of_valence_states_at_300_K_per_cm3": 1.2e+21, "valence_top_at": "zone-boundary point k = (0, 0, 1.5)", "distance_to_the_next_valence_band_eV": 0.18}, "structure": {"cell": {"a": 10.873, "c": 16.322}, "sites": [["Na", "3a", 0, 0, 0], ["B", "18f", 0.0613, 0.2524, 0.2431], ["C", "18f", -0.002, 0.1963, 0.1555], ["N", "18f", 0.0097, 0.2993, 0.6024], ["N", "18f", 0.0436, 0.8486, 0.9094], ["H", "18f", -0.0054, 0.8438, 0.7081], ["H", "18f", 0.0076, 0.2686, 0.6617], ["H", "18f", 0.0136, 0.7514, 0.0679], ["H", "18f", 0.0411, 0.2414, 0.5675], ["H", "18f", 0.0348, 0.5565, 0.9055], ["I", "3b", 0, 0, 0.5]], "relaxed_in": "r²SCAN+rVV10", "starting_structure": "a measured one from the Crystallography Open Database"}, "ground_state": {"method": "r²SCAN+rVV10", "program": "dft", "energy_above_hull_meV_per_atom": 295, "magnetic_order": "none"}, "notes_on_the_results": {"notes": ["The remaining notes are on the crystal's structure and ground state.", "Its volume ends 7% smaller than in the measured structure from which it began. The calculation leaves out thermal and zero-point expansion."], "on_the_method": {"known_error": "We have no test on crystals of molecules or on bands as narrow as its holes', whose masses depend strongly on the functional, and whose real carriers often hop as small polarons."}}, "run_times": {"this_property": ["r²SCAN+rVV10 single point with band energies, 5 runs (56 atoms, 3×3×3 k-mesh): from 10 s (bands at 20 k-points) to 77 s (bands at 320 k-points) on 16 vCPUs, summing to 2.6 min.", "BoltzTraP2, band interpolation and Boltzmann transport (56 atoms, 5 bands, 209 irreducible k-points): 3 s on 4 vCPUs (Intel Xeon).", "Together these used 42 vCPU-minutes."]}}